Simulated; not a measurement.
{"formula": "Sc5BSe4", "space_group": "I4/m", "property": "relaxed structure and formation energy", "method": {"name": "r²SCAN", "program": "dft", "known_error": "On compounds other than oxides and halides in our tests, it missed measured formation enthalpies by 0.06 eV per atom and volumes by 1.6% on average. Its competing phases and elements may have used any of our builds. Put on one zero, their energies agreed within 0.13 meV per atom in nine of ten, but about one magnetic run in fifty ended in another state."}, "notes": ["A learned potential took the relaxation's first steps, and DFT finished it. No distortion of lower symmetry was looked for, except any that an order of spins or orbitals brings, so the crystal may be unstable against one.", "The hull is built from a list of measured and predicted phases of these elements, in the same method. Most of those were relaxed by a learned potential and then loosely by DFT, which in a few left the potential's cell as it was.", "In our tests the cohesive energies of 22 transition metals missed by 0.4 eV per atom on average, and a compound carries its elements' errors in proportion.", "The states at the Fermi level are averaged over about 0.1 eV.", "A label such as Sc1 counts that element's sites, in the structure's order.", "Our list of phases has no other structure of this formula, so none was compared."], "structure": {"cell": {"a": 8.534, "c": 5.348}, "sites": [["Sc", "2a", 0, 0, 0], ["Sc", "8h", 0.2375, 0.4103, 0], ["B", "2b", 0, 0, 0.5], ["Se", "8h", 0.0937, 0.696, 0]], "relaxed_in": "r²SCAN", "before_relaxation": {"source": "a calculated one from the Alexandria database", "space_group": "I4/m", "cell": {"a": 8.557, "c": 5.36}, "sites": [["Sc", "2a", 0, 0, 0], ["Sc", "8h", 0.2381, 0.4097, 0], ["B", "2b", 0, 0, 0.5], ["Se", "8h", 0.0929, 0.6953, 0]]}}, "values": {"formation_energy_eV_per_atom": -1.63, "energy_above_hull_meV_per_atom": 26, "cohesive_energy_eV_per_atom": 5.27, "band_gap_eV": 0.0, "states_at_fermi_level_per_eV_per_atom": 0.38, "unenhanced_sommerfeld_coefficient_mJ_per_K2_per_mol_of_atoms": 0.89, "density_g_per_cm3": 4.7, "volume_Å3_per_atom": 19.47, "magnetic_order": "none", "dimensions_of_bonding": 3, "is_polar": false, "nearest_neighbours_Å": {"Sc–B": 2.37, "Sc–Se": 2.7}, "neighbours": {"Sc1": "2 B at 2.67 Å, 4 Se at 2.71 Å and 8 Sc at 3.57 Å [ScB₂Se₄ octahedron]", "Sc2": "1 B at 2.37 Å, 5 Se at 2.70 to 2.97 Å and 4 Sc (2 at 3.35 and 2 at 3.57 Å) [ScBSe₅ octahedron, uneven bonds, angles 81 to 98°]", "B": "6 Sc (4 at 2.37 and 2 at 2.67 Å)", "Se": "6 Sc at 2.70 to 2.97 Å"}, "lowest_mixture_of_other_formulas": [{"formula": "Sc6BSe5", "space_group": "C2/m", "share_of_atoms": 0.96, "formation_energy_eV_per_atom": -1.696, "structure_is_by_analogy": true}, {"formula": "ScB2", "space_group": "P6/mmm", "share_of_atoms": 0.03, "formation_energy_eV_per_atom": -0.903, "structure_is_from": "the Materials Project"}, {"formula": "Sc", "share_of_atoms": 0.01}], "energy_above_that_mixture_meV_per_atom": 26}, "notes_on_the_results": {"notes": ["Through its 4 Se, Sc1 shares edges with 4 Sc, and corners with 12 Sc (Sc–Se–Sc 83 to 170°). Through its 5 Se, Sc2 shares edges with 8 Sc, and corners with 9 Sc (Sc–Se–Sc 75 to 174°). That count leaves out B.", "The formation energy is relative to hcp Sc (ferromagnetic in r²SCAN, unlike the real metal; the moments lower that metal by about 40 meV per Sc atom), α-rhombohedral B and trigonal Se.", "The relaxed crystal is itself among the listed phases, one from Alexandria.", "No lower state came from starting with parallel spins."]}, "run_times": {"relaxation_and_ground_state": ["The learned potential PET-MAD, first guess at the structure, which DFT may not use (10 atoms): 10 s on 4 vCPUs (Intel Xeon).", "r²SCAN single point, 5 runs (10 atoms): from 10 s (160 k-points, light settings) to 23 s (500 k-points) on 4 vCPUs (AMD EPYC), summing to 74 s.", "r²SCAN relaxation (10 atoms, 180 k-points, 5 steps): 10 s on 16 vCPUs (AMD EPYC).", "r²SCAN single point with band energies (10 atoms, 256 k-points, bands at 191 k-points): 15 s on 16 vCPUs (AMD EPYC).", "Together these used 12 vCPU-minutes."]}}